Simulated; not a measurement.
{"formula": "Cs4Np3Si4O17", "space_group": "C2/m", "property": "magnetic ground state among collinear orders", "method": {"name": "r²SCAN+U (U = 1 eV on Np)", "program": "dft", "known_error": "Our tests don't give its error for the magnetic order of a compound of Np or Pu, and it can choose the wrong order, or give one to a crystal that really has none."}, "notes": ["The moments are spins alone, and a site's is that within a sphere whose radius is about 0.4 of its atom's shortest bond.", "A label such as Np1 counts that element's sites, in the structure's order.", "The values with spin–orbit coupling rest on a further run, with no atom moved and the spins started along c. All the others leave it out. A small change in an actinide's spin doesn't show that the coupling matters little.", "The moments on neptunium are the spins alone, without the orbital moment, which opposes the spin and is usually as large or larger. The real moments on neptunium, and their order, may be quite different, or they may vanish."], "caution": "Some of these results are doubtful; see the notes after them.", "structure": {"cell": {"a": 11.54, "b": 7.574, "c": 11.86, "beta": 106.63}, "sites": [["Cs", "4i", 0.3188, 0, 0.4814], ["Cs", "4i", 0.3511, 0, 0.0776], ["Np", "2a", 0, 0, 0], ["Np", "4i", 0.0493, 0, 0.6854], ["Si", "8j", 0.1604, 0.2943, 0.2339], ["O", "2c", 0, 0, 0.5], ["O", "4i", 0.0899, 0, 0.8788], ["O", "4i", 0.3871, 0, 0.7842], ["O", "8j", 0.0918, 0.2015, 0.3208], ["O", "8j", 0.1251, 0.2031, 0.1051], ["O", "8j", 0.1943, 0.2024, 0.7031]], "relaxed_in": "r²SCAN+U (U = 1 eV on Np)", "starting_structure": "a guess, made by putting other elements into another crystal's structure, and relaxing or resizing it with learned potentials"}, "values": {"magnetic_order": "ferrimagnetic", "kind_of_order_is_decided_in_this_method": false, "net_moment_μB_per_formula_unit": 3.0, "magnetisation_T": 0.07, "site_moments_μB": {"Np1": -1.76, "Np2": 2.21, "O1": -0.14, "O2": 0.05}, "with_spin_orbit": {"sizes_of_spin_moments_μB": {"Np": {"from": 1.66, "to": 2.05}}, "net_spin_moment_μB_per_formula_unit": 2.8}, "without_it_on_the_same_k_points": {"sizes_of_spin_moments_μB": {"Np": {"from": 1.76, "to": 2.21}}, "net_spin_moment_μB_per_formula_unit": 3.0}, "list_of_orders": [{"order": "spins opposed in all of the Np1–Np2 pairs at 3.93 Å, none of the Np2–Np2 pairs at 4.22 Å, none of the Np1–Np2 pairs at 6.64 Å and all at 6.66 Å", "energy_meV_per_magnetic_atom": -0.3}, {"order": "spins opposed in all of the Np1–Np2 pairs at 3.93 Å, none of the Np2–Np2 pairs at 4.22 Å, none of the Np1–Np2 pairs at 6.64 Å and none at 6.66 Å", "energy_meV_per_magnetic_atom": -0.3}, {"order": "spins opposed in all of the Np1–Np2 pairs at 3.93 Å, none of the Np2–Np2 pairs at 4.22 Å, all of the Np1–Np2 pairs at 6.64 Å and none at 6.66 Å", "energy_meV_per_magnetic_atom": -0.2}, {"order": "parallel spins", "energy_meV_per_magnetic_atom": 0}, {"order": "the ground state's order (spins opposed in all of the Np1–Np2 pairs at 3.93 Å, none of the Np2–Np2 pairs at 4.22 Å, all of the Np1–Np2 pairs at 6.64 Å and all at 6.66 Å)", "energy_meV_per_magnetic_atom": 0.1}, {"order": "spins opposed in none of the Np1–Np2 pairs at 3.93 Å, all of the Np2–Np2 pairs at 4.22 Å, none of the Np1–Np2 pairs at 6.64 Å and none at 6.66 Å", "energy_meV_per_magnetic_atom": 55}]}, "ground_state": {"method": "r²SCAN+U", "program": "dft", "energy_above_hull_meV_per_atom": 20}, "notes_on_the_results": {"notes": ["By their coarse meshes of k-points, the list's energies can be several meV off.", "The magnetic order is undecided, since the lowest states are too close to rank with confidence. One of them has opposed spins and no net moment, and the values are for another. Spins are opposed in all of the Np1–Np2 pairs at 3.93 Å and in none of the Np2–Np2 pairs at 4.22 Å. The pairs that O bridges at over 140° are Np–O–Np at 4.22 Å (180°), all parallel.", "No state is clearly lower than this one, of those found from 19 collinear starts. The list's distances and energies, per Np, are from rougher runs with fewer k-points, on the structure relaxed from parallel spins. With the two compared states relaxed and with the full k-points, this state lies 0.3 meV per Np below parallel spins. In the rougher runs, an opposed order at −0.3 meV per Np has a gap in r²SCAN+U that is 0.10 eV wider than parallel spins'. The list leaves out further states, from −0.1 up. In the list, the state at +55 is a metal.", "An order of the f orbitals strains the crystal by up to 0.3% and shifts atoms by up to 0.04 Å, which is averaged out in the structure that is given.", "The electrons with a U may settle in several states, and this is the lowest that a search found in this cell. The orbitals with a U have less symmetry than the starting structure, and the atoms were free to follow."]}}